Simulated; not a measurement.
{"formula": "Mg4NiBi2", "space_group": "I4/mcm", "property": "optical response and colour of a metal", "method": {"name": "r²SCAN", "program": "dft", "known_error": "In our tests on 21 metals, its reflectance near 633 nm missed the measured one by 4 percentage points in the median, but by 19 to 28 in copper, TiN and AuAl₂, and in an earlier test by 38 in VN."}, "notes": ["The spectrum is that of independent particles, without local fields or spin–orbit coupling. The free electrons' damping isn't calculated, but taken as 0.1 eV. The transitions between bands are smeared by 0.1 eV, and their lifetimes, which would smooth peaks and dips, are left out.", "A reflectance is a flat surface's at normal incidence, and the colour is that of its mirror reflection in daylight. They and ε are means over polarisations. The film is free-standing and has that mean ε, and the sunlight is AM1.5G. The sphere is far smaller than the wavelength, and a value for a range is a mean over photon energy. The dip is the lowest clear local minimum from 390 to 750 nm, and its place is only rough.", "The lowest plasmon is taken as the first energy at which ε₁ rises through zero with an ε₂ under 2, or under 5 if that zero is sharp. The strongest peak of energy loss can lie far higher. Over 8 eV ε₁ often grazes zero, so the plasmon can be many eV wide, and another zero could have counted. Its energy hasn't been tested against measurement."], "values": {"unscreened_plasma_energy_of_free_electrons_eV": 3.55, "least_unscreened_plasma_energy_over_polarisations_eV": 3.47, "polarisation_of_plasmon_and_onset": "none, as they are those of the mean ε", "lowest_plasmon_eV": 13.44, "interband_onset_eV": null, "reflectance_percent": {"450 nm": 58, "550 nm": 62, "633 nm": 67, "650 nm": 67}, "permittivity_at_633_nm": {"ε1": -12, "ε2": 20}, "dip_in_reflectance": {"wavelength_nm": 400, "reflectance_percent": 55}, "interband_ε2": {"0.5 eV": 114, "0.75 eV": 65, "1 eV": 41, "1.25 eV": 36, "1.5 eV": 31, "2 eV": 19, "3 eV": 13, "5 eV": 5.4}, "plasmonic_quality_−ε1/ε2_at_633_nm": 0.58, "colour_CIELAB": {"L*": 83, "a*": 2, "b*": 4, "C*": 4}, "sunlight_absorbed_by_an_opaque_piece_percent": 34, "daylight_through_a_10_nm_film_percent": 24, "width_of_hyperbolic_range_eV": 0.0, "absorption_of_a_small_sphere_in_water_um2_per_um3": {"400 to 700 nm": 16, "700 to 1350 nm": 4.1}, "mean_interband_ε2_from_800_to_2500_nm": 52}, "structure": {"cell": {"a": 11.068, "c": 5.075}, "sites": [["Mg", "16k", 0.0846, 0.1928, 0], ["Ni", "4a", 0, 0, 0.25], ["Bi", "8h", 0.1317, 0.6317, 0]], "relaxed_in": "r²SCAN", "starting_structure": "a calculated one from the Alexandria database"}, "ground_state": {"method": "r²SCAN", "program": "dft", "energy_above_hull_meV_per_atom": 127, "magnetic_order": "none"}, "notes_on_the_results": {"notes": ["The free electrons' plasma energy is 3.55 eV (3.6 across c and 3.5 along c). With the transitions between bands, the lowest plasmon lies at 13.44 eV, where the mean ε₁ rises through zero and ε₂, with the free electrons' part, is 0.39.", "The mean ε₂ of the transitions between bands is already over 1 at 0.3 eV, the lowest energy that is looked at, so no onset is given. A clear window, in which it stays under 1 just above the plasmon, is looked for only where the plasmon lies under 5 eV.", "At 633 nm, depending on the polarisation, it reflects 68% across c and 64% along c, a contrast of 4 points.", "The absorption of a small sphere of it in water has no strong, clear peak between 0.5 and 5 eV, but rises to 91 μm² per μm³ by 5 eV. The sphere's plasmon needs ε₁ near −3.5 and a small ε₂.", "From 2.51 eV to 2.56 eV, ε₁ is negative for one polarisation and positive for another. But to count as hyperbolic it has to be larger in size than ε₂ in both, and no such range is 0.05 eV wide. Within that stretch it comes nearest at 2.52 eV, where ε is −7.8 + 13i across c and 0.19 + 17i along c."]}, "run_times": {"this_property": ["r²SCAN single point with independent-particle optics (14 atoms, 192 k-points, 188 bands, k·p interpolation between the k-points): 3.2 min on 4 vCPUs (Intel Xeon)."]}}